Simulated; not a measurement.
{"formula": "Li2FeGeO4", "space_group": "Pmn2_1", "property": "Bader charges", "method": {"name": "r²SCAN+U (U = 2.5 eV on Fe), with Bader's analysis of the density", "program": "our DFT code", "known_error": "In our tests on over 100 crystals, our DFT code's and VASP's mean charges of an element differed by 0.01 e in the median, and by about 0.3 e at most, in perchlorates, where our DFT code's match a calculation with all the electrons."}, "notes": ["A Bader charge is not an oxidation state: in a salt it's usually smaller, and in an alloy it also counts how the atoms share the space.", "Our own script averages the atoms' charges, and gives any maximum of the density on a bond between two like atoms of a non-metal or metalloid to those atoms.", "The remaining notes are on the crystal's structure and ground state.", "In our tests on oxides, the gap in r²SCAN with a U missed measured ones by 0.5 eV on average, and was about as often too wide as too narrow.", "r²SCAN+U can choose the wrong magnetic order, or give one to a crystal that really has none."], "caution": "The crystal's structure or ground state is in some doubt; see the notes after the results.", "values": {"mean_charges_e": {"Li": 0.89, "Fe": 1.41, "Ge": 2.42, "O": -1.4}, "mean_basin_volumes_Å3": {"Li": 3.0, "Fe": 11.7, "Ge": 7.8, "O": 15.4}}, "structure": {"cell": {"a": 6.437, "b": 5.41, "c": 5.007}, "sites": [["Li", "4b", 0.2497, 0.1683, 0], ["Fe", "2a", 0, 0.6854, 0.007], ["Ge", "2a", 0, 0.3324, 0.4919], ["O", "2a", 0, 0.3258, 0.1403], ["O", "2a", 0, 0.644, 0.5958], ["O", "4b", 0.2243, 0.1787, 0.6073]], "relaxed_in": "r²SCAN+U (U = 2.5 eV on Fe)", "starting_structure": "a calculated one from the Materials Project"}, "ground_state": {"method": "r²SCAN+U", "program": "our DFT code", "energy_above_hull_meV_per_atom": 0, "magnetic_order": "antiferromagnetic"}, "notes_on_the_results": {"notes": ["The remaining notes are on the crystal's structure and ground state.", "The lowest calculated mixture of competing phases rests on the fitted energy of Fe, with which that metal's compounds are usually off by 0.1 eV for each of its atoms, and seldom by over 0.3. Alloys and other metal-rich compounds of Fe are left out in r²SCAN+U, and one of them might lower the mixture."]}, "run_times": {"this_property": ["Our DFT code, r²SCAN+U single point with Bader charges (32 atoms, 120 k-points, spin-polarised): 2.3 min on 16 vCPUs (Intel Xeon)."]}}